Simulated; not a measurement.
{"formula": "LiCoO2", "space_group": "R-3m", "property": "the electronic and static permittivities, Born charges and optical vibrations at Γ", "method": {"name": "the dielectric response, starting from the crystal as relaxed in PBE", "program": "our DFT code", "run_in": "PBE", "as_run": ["Our DFT code calculated the response to a field and the vibrations at Γ by perturbation theory in PBE, for the relaxed crystal."], "by_quantity": ["birefringence: PBE, of the electrons alone, at long wavelengths; in size", "refractive index: PBE, of the electrons alone, at long wavelengths"], "in_general": "Perturbation theory gives the electronic permittivity and, except in most magnets, the Born charges. Where it can't take the ground state's functional, another stands in. Harmonic vibrations give the ions' part. Against measurements, r²SCAN's electronic permittivity was typically 5% off (HSE06's 2%), at worst 31% high or 66% low, and the top frequency 3%. Across 120 crystals, r²SCAN's static permittivity was typically 4% off below 20, and 21% above. Our DFT code gives the electrons' response and force constants. A repeat uses VASP. Our own scripts take slopes where runs give only forces or Berry phases, impose symmetry and sum rules, find the modes, and apply Gonze and Lee's formulas.", "caveats": ["In our tests r²SCAN's ε∞ was 7% above measurement in GaAs, but 29% in Cu₂O, whose band edge has d states."]}, "notes": ["Our DFT code calculated the response to a field and the vibrations at Γ by perturbation theory in PBE, for the relaxed crystal."], "caution": "Some of these results are doubtful; see the notes after them.", "values": {"electronic_permittivity": 8.27, "static_permittivity": 17.5, "refractive_index": 2.876, "birefringence": 1.019, "lowest_optical_vibration_at_Γ_in_cm⁻¹": 216, "highest_vibration_at_Γ_without_the_longitudinal_shift_in_cm⁻¹": 569, "highest_vibration_at_Γ_with_the_longitudinal_shift_in_cm⁻¹": 608}, "structure": {"cell": {"a": 2.849, "c": 14.019}, "sites": [["Li", "3a", 0, 0, 0], ["Co", "3b", 0, 0, 0.5], ["O", "6c", 0, 0, 0.239]], "relaxed_in": "PBE", "starting_structure": "a measured one from the Crystallography Open Database"}, "notes_on_the_results": {"notes": ["Electronic permittivity ε∞, with the ions held: 10.08 in the plane of a and b and 4.65 along c, with a mean of 8.27. Well below the gap and above the vibrations, the mean gives a refractive index of 2.876, and the birefringence is 1.019, with the lower index for a field along c. In PBE, whose gaps are usually too narrow, the least direct gap is only 1.08 eV, so the index and the figures that follow from it may be too large. In our tests r²SCAN's ε∞ was 7% above measurement in GaAs, but 29% in Cu₂O, whose band edge has d states.", "Born charges in e, as means over directions: Li +1.37 (principal values +1.19, +1.19 and +1.74), Co +2.18 (principal values +0.94, +2.79 and +2.79), O −1.77 (principal values −1.99, −1.99 and −1.34).", "Static permittivity, with the ions free and the cell held: 20.1 in the plane of a and b and 12.2 along c, with a mean of 17.5. Of the 9.20 that the ions add to the mean, 4.26 comes from the vibration at 216 cm⁻¹ (kinetic energy 93% Li), 2.44 from that at 509 cm⁻¹ (65% O and 34% Co) and 2.41 from that at 360 cm⁻¹ (84% Li and 16% O). The polar vibrations' mean frequency, weighted by what each adds and taken over inverse squares, is 278 cm⁻¹.", "Optical vibrations at Γ, without the longitudinal shift, in cm⁻¹: 216* (×2), 360*, 446 (×2), 509* (×2), 522*, 569. Those marked * are infrared-active. The lowest one's kinetic energy is 93% Li, and the highest one's 100% O. With the field that a long polar wave brings, the highest frequency in any direction is 608 cm⁻¹, and that vibration's kinetic energy is 54% O, 34% Li and 12% Co."], "on_the_method": {"caveats": ["In PBE, whose gaps are usually too narrow, the least direct gap is only 1.08 eV, so the index and the figures that follow from it may be too large."]}}, "run_times": {"this_calculation": ["Our DFT code, PBE DFPT Γ-point phonons, permittivity and Born charges with their ground state (4 atoms, 864 k-points, 864-point k-mesh for the field's response in a reduced basis): 36 s on 4 vCPUs (AMD EPYC)."]}}